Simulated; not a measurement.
{"formula": "Sr", "space_group": "R-3m", "property": "plasma frequency and Fermi velocity", "method": {"name": "r²SCAN", "program": "The DFT code and BoltzTraP2 26.3.1", "known_error": "In our tests on 28 metals, its plasma frequencies missed the measured ones by 13% in the median and were mostly too high, most of all in the magnets Fe and FeSn, at 1.7 and 2.6 times the measured."}, "notes": ["BoltzTraP2 interpolated the bands from 1008 irreducible k-points. The sums over the Fermi surface are at 300 K, without spin–orbit coupling. The plasma frequency is Drude's, unscreened. All electrons are taken to have one mean free path λ, which isn't calculated. Correlations that make electrons heavier are left out.", "These are the figures of the magnetic order that is given, and can change much with that order."], "caution": "The crystal's structure or ground state is in some doubt; see the notes after the results.", "structure": {"cell": {"a": 4.308, "c": 31.695}, "sites": [["Sr", "3a", 0, 0, 0], ["Sr", "6c", 0, 0, 0.2217]], "relaxed_in": "r²SCAN", "starting_structure": "a calculated one from the Alexandria database"}, "values": {"plasma_frequency_eV": 1.92, "rms_fermi_velocity_1e5_m_per_s": 2.62, "resistivity_times_mean_free_path_1e-16_ohm_m2": 46.7, "lowest_plasma_frequency_eV": 1.79, "highest_plasma_frequency_eV": 2.15, "resistivity_times_mean_free_path_along_best_axis_1e-16_ohm_m2": 44.6, "resistivity_times_mean_free_path_along_worst_axis_1e-16_ohm_m2": 47.8, "spin_polarisation_of_current_percent": 34}, "ground_state": {"method": "r²SCAN", "program": "dft", "energy_above_hull_meV_per_atom": 0, "magnetic_order": "ferromagnetic", "kind_of_order_is_decided_in_this_method": false}, "notes_on_the_results": {"notes": ["The plasma frequency is 1.79 eV in the ab plane and 2.15 along c, with a root mean square of 1.92.", "The resistivity times λ is 47.8 × 10⁻¹⁶ Ω m² in the ab plane and 44.6 along c, with a harmonic mean of 46.7.", "The mean plasma frequency is 1.57 eV for the majority spin and 1.10 eV for the minority spin, which add in squares. In these sums the two spins have 0.31 and 0.84 states per eV and atom, with root-mean-square velocities of 4.12 and 1.76 × 10⁵ m/s. With one relaxation time, the current's spin polarisation is 34%, in favour of the majority spin.", "The remaining notes are on the crystal's structure and ground state.", "The magnetic order is undecided, since no order with opposed spins was tried. DFT often gives a metal weak moments that the real one lacks, so this one's may not be real."]}, "run_times": {"this_property": ["r²SCAN single point with band energies, 7 runs (3 atoms, 1,600 k-points, spin-polarised): from 15 s (bands at 144 k-points) to 54 s (bands at 320 k-points) on 16 vCPUs, summing to 2.9 min.", "BoltzTraP2, band interpolation and Boltzmann transport, 4 runs (3 atoms): from 5 s (8 bands, 60 irreducible k-points) to 9 s (9 bands, 1,008 irreducible k-points) on 4 vCPUs (Intel Xeon), summing to 25 s.", "Together these used 47 vCPU-minutes."]}}